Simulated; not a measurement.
{"formula": "GaTe", "space_group": "C2/m", "property": "the band gap in LAK, TASK, mTASK or HLE17, semilocal stand-ins for a hybrid", "method": {"name": "a meta-GGA made for gaps, starting from the crystal as relaxed in r²SCAN+rVV10", "program": "VASP 6.6.1", "settings": {"functional": "TASK"}, "run_in": "TASK", "in_general": "Each meta-GGA is self-consistent on the ground state's structure and magnetic order, without spin–orbit coupling. Against measured gaps, our mean signed errors for s–p semiconductors and for insulators over 4.5 eV were: TASK +0.1 and −0.5 eV, mTASK +0.4 and +0.5, LAK −0.2 and −2.4, HLE17 −0.3 and −1.7, and r²SCAN −0.6 and −2.5. All were low for oxides with empty d shells, and TASK averaged −0.7 in oxides and fluorides. VASP gives the levels, and our own scripts find the band edges. Any check in GPAW calls Libxc through a wrapper of our own for LAK and HLE17, and makes some of its PAW files afresh."}, "values": {"band_gap_in_TASK_in_eV": 1.82, "excess_of_the_least_direct_gap_over_the_band_gap_in_TASK_in_eV": 0.02}, "structure": {"cell": {"a": 17.595, "b": 4.084, "c": 10.542, "beta": 105.27}, "sites": [["Ga", "4i", 0.0629, 0, 0.0825], ["Ga", "4i", 0.2604, 0, 0.6987], ["Ga", "4i", 0.3623, 0, 0.5829], ["Te", "4i", 0.0409, 0, 0.3254], ["Te", "4i", 0.3395, 0, 0.3248], ["Te", "4i", 0.345, 0, 0.9481]], "relaxed_in": "r²SCAN+rVV10", "starting_structure": "a measured one from the Crystallography Open Database"}, "notes_on_the_results": {"notes": ["Band gap in TASK, by VASP, on the structure that r²SCAN+rVV10 gave: 1.82 eV, indirect, from the zone-boundary point k = (1, 0, −0.5) to a point near k = (0.94, 0, −0.3). At their nearest, the two edges' k-points lie 0.12 Å⁻¹ apart. The least direct gap is 1.84 eV, at a point near k = (1, 0, −0.37). Here k is in the reciprocal axes of the conventional cell.", "Band gap in r²SCAN+rVV10 itself, by our DFT code in the ground state: 1.31 eV, indirect, from the zone-boundary point k = (1, 0, −0.5) to a point near k = (0.95, 0, −0.29)."]}, "run_times": {"this_calculation": ["VASP, TASK ground state and band-edge search (12 atoms, 36 k-points): 5.9 min on 16 vCPUs (AMD EPYC)."]}}